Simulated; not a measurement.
{"formula": "Sc4CoCu2", "space_group": "Cmmm", "property": "relaxed structure and formation energy", "method": {"name": "r²SCAN", "program": "dft", "known_error": "On magnetic metals in our tests, it missed measured formation enthalpies by 0.08 eV per atom and volumes by 2% on average. Its competing phases and elements may have used any of our builds. Put on one zero, their energies agreed within 0.13 meV per atom in nine of ten, but about one magnetic run in fifty ended in another state."}, "notes": ["A learned potential took the relaxation's first steps, and DFT finished it. No distortion of lower symmetry was looked for, except any that an order of spins or orbitals brings, so the crystal may be unstable against one.", "The hull is built from a list of measured and predicted phases of these elements, in the same method. Most of those were relaxed by a learned potential and then loosely by DFT, which in a few left the potential's cell as it was.", "In our tests the cohesive energies of 22 transition metals missed by 0.4 eV per atom on average, and a compound carries its elements' errors in proportion.", "The states at the Fermi level are averaged over about 0.1 eV.", "A label such as Sc1 counts that element's sites, in the structure's order.", "The formation energy is relative to hcp Sc (ferromagnetic in r²SCAN, unlike the real metal; the moments lower that metal by about 40 meV per Sc atom), ferromagnetic fcc Co (lower in r²SCAN than its usual form) and fcc Cu.", "Our list of phases has no other structure of this formula, so none was compared.", "r²SCAN puts the magnetic metals Cr, Fe and Co too low in energy beside many of their compounds, so one that has been made can seem unstable, most of all where that element is among its competing phases. In our tests, the formation energies of CoSb, Co₂P, Zr₂Co, HfCo₂, FeGe, FeSi and Cr₃Si lay about 0.1 to 0.2 eV per atom above measured ones, but those of Pt's alloys with Cr or Fe (CrPt₃, FePt, FePt₃ and Fe₃Pt) lay about as far below.", "r²SCAN can give a metal moments that are too large, or that the real one lacks, and can choose the wrong order."], "structure": {"cell": {"a": 6.426, "b": 9.056, "c": 4.426}, "sites": [["Sc", "4e", 0.25, 0.25, 0], ["Sc", "4h", 0.2506, 0, 0.5], ["Co", "2a", 0, 0, 0], ["Cu", "4j", 0, 0.2333, 0.5]], "relaxed_in": "r²SCAN", "before_relaxation": {"source": "a calculated one from the Alexandria database", "space_group": "Cmmm", "cell": {"a": 6.467, "b": 9.072, "c": 4.431}, "sites": [["Sc", "4e", 0.25, 0.25, 0], ["Sc", "4h", 0.2483, 0, 0.5], ["Co", "2a", 0, 0, 0], ["Cu", "4j", 0, 0.2372, 0.5]]}}, "values": {"formation_energy_eV_per_atom": -0.165, "energy_above_hull_meV_per_atom": 91, "cohesive_energy_eV_per_atom": 4.25, "band_gap_eV": 0.0, "states_at_fermi_level_per_eV_per_atom": 0.49, "unenhanced_sommerfeld_coefficient_mJ_per_K2_per_mol_of_atoms": 1.14, "density_g_per_cm3": 4.72, "volume_Å3_per_atom": 18.4, "magnetic_order": "antiferromagnetic", "kind_of_order_is_decided_in_this_method": true, "net_moment_μB_per_formula_unit": 0.0, "dimensions_of_bonding": 3, "is_polar": false, "nearest_neighbours_Å": {"Sc–Cu": 2.66, "Sc–Co": 2.74}, "neighbours": {"Sc1": "4 Cu at 2.74 Å, 2 Co at 2.78 Å and 6 Sc (4 at 3.17 and 2 at 3.21 Å)", "Sc2": "4 Cu (2 at 2.66 and 2 at 2.90 Å), 2 Co at 2.74 Å and 6 Sc (4 at 3.17, 1 at 3.21 and 1 at 3.22 Å)", "Co": "8 Sc (4 at 2.74 and 4 at 2.78 Å) and 4 Cu at 3.06 Å [distorted cuboctahedron]", "Cu": "8 Sc (2 at 2.66, 4 at 2.74 and 2 at 2.90 Å) and 2 Co at 3.06 Å"}, "shortest_distances_of_other_pairs_Å": {"Cu–Cu": 3.23}, "lowest_mixture_of_other_formulas": [{"formula": "Sc2CoCu", "space_group": "P4/mmm", "share_of_atoms": 0.571, "formation_energy_eV_per_atom": -0.294, "structure_is_from": "Alexandria"}, {"formula": "Sc2Cu", "space_group": "Pnma", "share_of_atoms": 0.429, "formation_energy_eV_per_atom": -0.205, "structure_is_by_analogy": true}], "energy_above_that_mixture_meV_per_atom": 91}, "run_times": {"relaxation_and_ground_state": ["The learned potential PET-OMat, first guess at the structure, which DFT may not use (7 atoms): 10 s on 4 vCPUs (AMD EPYC).", "r²SCAN single point, 5 runs (7 atoms): from 16 s (360 k-points, light settings) to 40 s (420 k-points, spin-polarised, light settings) on 4 vCPUs (Intel Xeon), summing to 2.5 min.", "r²SCAN single point, 7 runs (spin-polarised): from 13 s (14 atoms, 180 k-points, light settings) to 42 s (14 atoms, 210 k-points, light settings) on 16 vCPUs, summing to 2.8 min.", "r²SCAN relaxation, 2 runs (spin-polarised, 4 steps): 17 s (7 atoms, 288 k-points) and 28 s (14 atoms, 360 k-points) on 16 vCPUs.", "r²SCAN single point with band energies (14 atoms, 360 k-points, bands at 145 k-points, spin-polarised): 71 s on 16 vCPUs (Intel Xeon).", "Together these used 86 vCPU-minutes."]}}